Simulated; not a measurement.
{"material": "amorphous HfSiO₄", "defect": "Fe in place of Si", "method": "These results are calculated by density functional theory, in the hybrid HSE06 unless a key names another functional. The film is modelled by 6 periodic cells, with no surface, which were chosen from 8 for a low energy, a wide gap and few dangling bonds. First the learned potential PET-MAD-S 1.6 quenched them from the melt at about 70 K/ps, with springs to keep hot anions from pairing. r²SCAN then aged each by keeping whichever of over 100 local disturbances lowered it, and r²SCAN+rVV10 relaxed it to zero stress. Plain r²SCAN then relaxed its atoms once more. Each site is a random Si atom of a cell. The film only relaxes about the defect, and isn't melted or annealed with it, so an impurity that was there during growth may be bonded otherwise. Our plane-wave PAW DFT code relaxed each charge at fixed volume and spin, first in r²SCAN (500 eV) from distorted starts and from the neighbouring charges' structures, and then in HSE06 (450 eV) from the best of those, at Γ. Spin–orbit coupling and zero-point motion are left out. Charged cells have Kumagai and Oba's correction, and vertical levels that of Gake et al., both in our own code, with the film's dielectric constants from perturbation theory in r²SCAN, at Γ in one to three of its cells.", "known_error": "In our tests, mostly on vacancies, H and main-group guests in oxides and nitrides, a site's thermodynamic level in HSE06 moved by 0.05 eV in VASP at the same structures (root mean square), by 0.2 in a cell four times as large, and by 0.2 with 60% more starts, which moved a mean of six sites by 0.1. Most hardly moved, and a few by 1 eV or more. Those starts moved HSE06's vertical levels by 0.4 eV, and formation energies in both HSE06 and r²SCAN by 0.2, apart from two sites in Si₃N₄. Where we compared them, HSE06's gaps of such cells lay from about 1.5 eV under measured ones (SiO₂ and AlN) to about 1 over (Nb₂O₅), so whether a level near an edge is in a real film's gap isn't settled.", "check_against_measurements": "In HSE06, eleven vertical levels in amorphous oxides were 0.9 eV from measured absorption, photoemission and detrapping energies (root mean square), which misses our bar of 0.6, though an absorption also has the attraction that these leave out. The error in a change was 1.2 eV, against 2.1 for predicting none. HSE06's thermodynamic levels in two silicate glasses failed against redox potentials in melts: under 80% of pairs were in order, and changes were worse than predicting none. A melt compensates each charge and these cells don't, and the errors follow the defect's charge, by about 1 eV for each unit.", "definitions": "A level is the Fermi level at which two relaxed charges are equal in energy, whatever barrier lies between them. A vertical level keeps the atoms of its first charge, and has no attraction between electron and hole. Each method's edges are its own highest filled and lowest empty levels of the same cell with nothing added. They can be tail states, and they and the film's own traps can lie on the miscoordinated atoms that a fast quench leaves. U is the level at which a charge gains an electron less that at which it loses one. It is given only at sites where every carrier is on or beside the defect, and the spin on the Fe changes in both steps with no bond between anions made or broken, so its mean needn't be the difference of the mean levels. A carrier counts as spread if under about half of it lies in a sphere of 15 atoms' volume. So small a cell can't hold a shallow, hydrogen-like state. A state with no unpaired electron is spin-restricted. Each method has its own state of each charge, which is the lowest that it found, except that one with a spread carrier has to be 0.7 eV lower to count, and one with a carrier trapped elsewhere 0.5 eV. Charges that weren't tried can be lower, as the film itself can trap further carriers. A bond is any contact within 0.45 Å of the covalent radii's sum that no third atom bridges at over 80°. Formation energies have the Fermi level at the method's own valence edge, and exchange atoms with bcc Fe and Si. They leave out what the glass itself gained, where undoing the defect shows a gain. If the Fe held all the change, its formal valence would be the charge plus 4. An atom's spin or share is that in its Voronoi cell.", "charges_tried": ["+1", "0", "−1", "−2", "−3"], "site": "5 of 6", "place_angstrom": [9.23, 7.66, 5.71], "bonds_of_the_Si_that_was_there_in_r2scan": "O at 1.60, O at 1.61, O at 1.64, O at 1.67 Å", "the_host_cells_atoms_by_number_of_bonds_in_r2scan": {"Hf": {"5": 5, "6": 9, "7": 4}, "O": {"2": 40, "3": 29, "4": 3}, "Si": {"4": 18}}, "structure_before_relaxing_made_from_the_r2scan_host": {"lattice_angstrom": [[11.917, 0.089, -0.048], [0.1, 10.959, -0.023], [-0.044, -0.022, 11.707]], "positions_angstrom": {"Hf1": [8.77, 1.28, 11.3], "Hf2": [3.52, 7.93, 1.06], "Hf3": [5.63, 10.28, 0.23], "Hf4": [7.26, 10.35, 9.0], "Hf5": [11.68, 1.98, 4.82], "Hf6": [3.83, 9.63, 4.35], "Hf7": [6.43, 8.06, 6.2], "Hf8": [4.87, 8.41, 9.19], "Hf9": [7.52, 6.52, 8.94], "Hf10": [10.15, 3.34, 2.2], "Hf11": [7.11, 8.44, 2.9], "Hf12": [7.24, 3.29, 9.19], "Hf13": [11.33, 5.19, 5.19], "Hf14": [0.29, 3.2, 10.49], "Hf15": [1.76, 10.79, 9.39], "Hf16": [8.92, 8.49, 11.28], "Hf17": [0.06, 0.48, 0.44], "Hf18": [10.35, 4.05, 7.98], "O19": [3.36, 3.97, 8.41], "O20": [3.06, 6.53, 9.05], "O21": [10.43, 0.71, 10.25], "O22": [10.52, 1.32, 3.08], "O23": [12.01, 10.23, 8.63], "O24": [5.75, 6.94, 8.07], "O25": [9.33, 9.65, 9.22], "O26": [10.73, 4.71, 10.14], "O27": [1.11, 6.04, 4.98], "O28": [8.04, 8.33, 4.79], "O29": [8.25, 10.84, 2.82], "O30": [1.53, 7.56, 7.08], "O31": [10.36, 8.79, 5.96], "O32": [9.82, 6.41, 4.9], "O33": [5.85, 2.89, 10.71], "O34": [8.52, 4.91, 8.46], "O35": [10.9, 3.3, 6.06], "O36": [6.68, 6.6, 2.67], "O37": [0.69, 7.6, 9.62], "O38": [2.1, 0.93, 7.92], "O39": [6.04, 6.36, 5.38], "O40": [10.88, 8.17, 11.49], "O41": [10.05, 0.55, 7.5], "O42": [5.52, 9.01, 1.8], "O43": [1.62, 1.9, 5.44], "O44": [7.21, 8.32, 9.88], "O45": [6.12, 0.85, 1.35], "O46": [4.07, 4.96, 10.86], "O47": [11.17, 2.48, 0.46], "O48": [8.79, 6.39, 10.75], "O49": [5.72, 9.12, 4.58], "O50": [7.51, 0.25, 7.24], "O51": [1.34, 0.48, 1.91], "O52": [11.59, 3.72, 3.56], "O53": [8.39, 8.41, 1.4], "O54": [8.7, 1.75, 5.4], "O55": [8.72, 2.66, 7.79], "O56": [5.89, 9.38, 7.68], "O57": [8.45, 2.06, 1.49], "O58": [3.17, 10.62, 5.87], "O59": [5.26, 4.59, 3.55], "O60": [1.71, 7.49, 0.34], "O61": [3.64, 10.64, 0.53], "O62": [10.53, 9.63, 3.43], "O63": [11.61, 11.06, 5.31], "O64": [3.98, 2.03, 6.62], "O65": [7.8, 10.4, 11.31], "O66": [11.17, 5.58, 7.12], "O67": [5.84, 3.29, 7.88], "O68": [8.3, 7.44, 7.07], "O69": [1.64, 4.57, 10.28], "O70": [4.63, 8.21, 11.17], "O71": [11.74, 2.81, 8.69], "O72": [3.7, 0.37, 3.22], "O73": [0.91, 9.76, 11.18], "O74": [3.19, 7.84, 5.03], "O75": [5.96, 4.7, 0.99], "O76": [5.39, 10.35, 9.91], "O77": [4.39, 4.5, 6.05], "O78": [10.21, 10.81, 1.0], "O79": [7.63, 1.3, 9.68], "O80": [8.87, 3.71, 3.67], "O81": [2.84, 9.01, 8.9], "O82": [6.82, 2.05, 3.62], "O83": [2.78, 9.19, 2.49], "O84": [6.51, 5.19, 10.09], "O85": [8.66, 3.46, 10.85], "O86": [9.91, 4.9, 1.0], "O87": [6.94, 3.88, 5.46], "O88": [0.75, 8.63, 4.77], "O89": [1.23, 1.33, 10.74], "O90": [4.13, 6.35, 1.94], "Si91": [8.7, 1.27, 6.96], "Si92": [7.29, 1.24, 2.34], "Si93": [7.84, 2.89, 4.58], "Si94": [0.51, 8.15, 11.15], "Si95": [2.66, 1.13, 6.41], "Si96": [5.55, 4.38, 11.16], "Si97": [5.65, 4.84, 5.11], "Si98": [10.5, 10.73, 8.84], "Si99": [9.9, 10.86, 2.62], "Si100": [9.46, 4.92, 11.15], "Si101": [11.31, 9.56, 4.89], "Si102": [1.93, 7.63, 8.61], "Si103": [4.38, 3.44, 7.26], "Si104": [5.5, 5.56, 2.29], "Si105": [2.92, 10.8, 1.99], "Si106": [3.04, 4.97, 9.63], "Si107": [1.69, 7.47, 5.45], "Fe108": [9.23, 7.66, 5.71]}}, "gap_in_hse06_ev": 5.92, "gap_in_r2scan_ev": 4.71, "levels": [{"charges": "+1/0", "above_valence_edge_in_hse06_ev": 0.6, "below_conduction_edge_in_hse06_ev": 5.32, "above_valence_edge_in_r2scan_ev": 0.43}, {"charges": "0/−1", "above_valence_edge_in_hse06_ev": 1.84, "below_conduction_edge_in_hse06_ev": 4.08, "above_valence_edge_in_r2scan_ev": 1.62}, {"charges": "−1/−2", "above_valence_edge_in_hse06_ev": 4.73, "below_conduction_edge_in_hse06_ev": 1.19, "above_valence_edge_in_r2scan_ev": 4.08}, {"charges": "−2/−3", "above_valence_edge_in_hse06_ev": 6.19, "below_conduction_edge_in_hse06_ev": -0.27, "above_valence_edge_in_r2scan_ev": 5.06, "notes_on_hse06": ["Here it lies above the conduction edge, so charge −3 is at best metastable."]}], "vertical_levels": [{"from_charge": "+1", "to_charge": "0", "above_valence_edge_in_hse06_ev": 1.72, "below_conduction_edge_in_hse06_ev": 4.2}, {"from_charge": "0", "to_charge": "+1", "above_valence_edge_in_hse06_ev": -0.32, "below_conduction_edge_in_hse06_ev": 6.24, "notes_on_hse06": ["Here it lies within the valence band."]}, {"from_charge": "0", "to_charge": "−1", "above_valence_edge_in_hse06_ev": 3.35, "below_conduction_edge_in_hse06_ev": 2.57}, {"from_charge": "−1", "to_charge": "0", "above_valence_edge_in_hse06_ev": 0.55, "below_conduction_edge_in_hse06_ev": 5.37}, {"from_charge": "−1", "to_charge": "−2", "above_valence_edge_in_hse06_ev": 5.93, "below_conduction_edge_in_hse06_ev": -0.01, "notes_on_hse06": ["Here it lies within the conduction band."]}, {"from_charge": "−2", "to_charge": "−1", "above_valence_edge_in_hse06_ev": 3.44, "below_conduction_edge_in_hse06_ev": 2.48}, {"from_charge": "−3", "to_charge": "−2", "above_valence_edge_in_hse06_ev": 4.2, "below_conduction_edge_in_hse06_ev": 1.72}], "u_by_charge_in_hse06_ev": {"0": 1.24, "−1": 2.89, "−2": 1.45}, "states_in_hse06": [{"charge": "+1", "unpaired_electrons": 3, "carriers": "on or beside the defect", "lowest_of_the_charges_tried_at_fermi_levels": "below 0.60 eV", "formation_energy_in_r2scan_ev": 4.48, "correction_included_in_hse06_ev": 0.24, "bonds_of_the_added_Fe": "O at 1.72, O at 1.74, O at 1.77, O at 1.86, O at 1.87 Å", "atoms_with_most_spin": [{"atom": "Fe108", "spin": 2.82}], "other_minima": [{"uncorrected_energy_over_this_in_hse06_ev": 0.12, "unpaired_electrons": 5}], "unpaired_electrons_tried_in_either_method": [1, 3, 5], "starts": {"HSE06": 6, "r²SCAN": 15}, "largest_force_ev_per_angstrom": 0.009, "relaxed_positions_of_atoms_that_moved_over_0.15_angstrom": {"Hf13": [11.29, 5.2, 4.82], "Hf14": [0.18, 3.17, 10.33], "Hf18": [10.19, 4.2, 7.85], "O26": [10.66, 4.77, 10.0], "O28": [8.1, 8.15, 4.89], "O32": [10.06, 6.72, 4.31], "O35": [11.01, 3.54, 6.0], "O43": [1.53, 1.79, 5.35], "O46": [3.97, 4.84, 10.89], "O54": [8.85, 1.85, 5.4], "O66": [10.33, 5.91, 6.59], "O67": [5.82, 3.14, 7.87], "O68": [8.22, 7.42, 7.23], "O71": [11.6, 2.96, 8.49], "O80": [9.0, 3.8, 3.68], "Fe108": [9.39, 7.31, 5.78]}}, {"charge": "0", "unpaired_electrons": 4, "carriers": "on or beside the defect", "lowest_of_the_charges_tried_at_fermi_levels": "above 0.60 eV and below 1.84 eV", "formation_energy_in_r2scan_ev": 4.91, "bonds_of_the_added_Fe": "O at 1.76, O at 1.83, O at 1.85, O at 1.90, O at 1.93 Å", "atoms_with_most_spin": [{"atom": "Fe108", "spin": 3.47}, {"atom": "O31", "spin": 0.26, "from_the_added_atom_angstrom": 1.9, "bonds": "Si at 1.60, Fe at 1.85 Å"}], "unpaired_electrons_tried_in_either_method": [0, 2, 4], "starts": {"HSE06": 1, "r²SCAN": 12}, "largest_force_ev_per_angstrom": 0.038, "relaxed_positions_of_atoms_that_moved_over_0.15_angstrom": {"Hf13": [11.32, 5.21, 4.85], "Hf14": [0.19, 3.17, 10.33], "Hf18": [10.21, 4.17, 7.82], "O26": [10.67, 4.75, 10.0], "O28": [8.04, 8.06, 4.84], "O32": [10.06, 6.61, 4.28], "O35": [11.03, 3.47, 5.97], "O52": [11.65, 3.72, 3.42], "O66": [10.4, 5.85, 6.63], "O68": [8.19, 7.4, 7.24], "O71": [11.64, 2.95, 8.49], "O75": [5.87, 4.58, 1.03], "Fe108": [9.39, 7.26, 5.78]}}, {"charge": "−1", "unpaired_electrons": 5, "carriers": "on or beside the defect", "lowest_of_the_charges_tried_at_fermi_levels": "above 1.84 eV and below 4.73 eV", "formation_energy_in_r2scan_ev": 6.53, "correction_included_in_hse06_ev": 0.11, "bonds_of_the_added_Fe": "O at 1.83, O at 1.90, O at 1.96, O at 2.00, O at 2.13 Å", "atoms_with_most_spin": [{"atom": "Fe108", "spin": 4.24}, {"atom": "O31", "spin": 0.2, "from_the_added_atom_angstrom": 1.8, "bonds": "Si at 1.59, Fe at 1.83 Å"}, {"atom": "O32", "spin": 0.19, "from_the_added_atom_angstrom": 1.9, "bonds": "Hf at 1.88, Fe at 1.90 Å"}, {"atom": "O28", "spin": 0.12, "from_the_added_atom_angstrom": 2.0, "bonds": "Fe at 1.96, Hf at 2.03, Hf at 2.07 Å"}], "unpaired_electrons_tried_in_either_method": [1, 3, 5], "starts": {"HSE06": 1, "r²SCAN": 17}, "largest_force_ev_per_angstrom": 0.032, "relaxed_positions_of_atoms_that_moved_over_0.15_angstrom": {"Hf11": [7.12, 8.3, 2.99], "Hf13": [11.41, 5.2, 4.92], "Hf14": [0.21, 3.19, 10.36], "Hf18": [10.24, 4.14, 7.83], "O24": [5.65, 6.92, 8.19], "O28": [8.01, 8.09, 4.8], "O32": [10.17, 6.44, 4.25], "O52": [11.67, 3.7, 3.43], "O66": [10.61, 5.78, 6.76], "O68": [8.15, 7.38, 7.27], "O71": [11.7, 2.96, 8.51], "O75": [5.84, 4.55, 1.04], "Fe108": [9.51, 7.32, 5.8]}}, {"charge": "−2", "unpaired_electrons": 4, "carriers": "on or beside the defect", "lowest_of_the_charges_tried_at_fermi_levels": "above 4.73 eV", "formation_energy_in_r2scan_ev": 10.61, "correction_included_in_hse06_ev": 0.58, "bonds_of_the_added_Fe": "O at 1.90, O at 1.99, O at 2.12, O at 2.12, O at 2.25 Å", "atoms_with_most_spin": [{"atom": "Fe108", "spin": 3.67}], "unpaired_electrons_tried_in_either_method": [0, 2, 4], "starts": {"HSE06": 1, "r²SCAN": 18}, "largest_force_ev_per_angstrom": 0.043, "relaxed_positions_of_atoms_that_moved_over_0.15_angstrom": {"Hf7": [6.69, 8.07, 6.12], "Hf13": [11.44, 5.16, 4.99], "Hf18": [10.25, 4.08, 7.85], "O20": [2.91, 6.46, 9.09], "O24": [5.57, 6.78, 8.42], "O28": [8.06, 8.2, 4.69], "O31": [10.45, 8.94, 6.08], "O32": [10.14, 6.22, 4.23], "O52": [11.69, 3.66, 3.45], "O59": [5.13, 4.63, 3.64], "O66": [10.78, 5.68, 6.87], "O68": [8.12, 7.39, 7.36], "O71": [11.71, 2.92, 8.56], "O75": [5.79, 4.5, 1.1], "O84": [6.58, 5.06, 10.29], "Fe108": [9.58, 7.26, 5.82]}}, {"charge": "−3", "unpaired_electrons": 3, "carriers": "on or beside the defect", "formation_energy_in_r2scan_ev": 15.67, "correction_included_in_hse06_ev": 1.15, "bonds_of_the_added_Fe": "O at 1.88, O at 1.90, O at 2.04 Å", "atoms_with_most_spin": [{"atom": "Fe108", "spin": 3.17}, {"atom": "Hf13", "spin": -0.24, "from_the_added_atom_angstrom": 2.7, "bonds": "O at 1.97, O at 2.01, O at 2.03, O at 2.21, O at 2.22 Å"}], "other_minima": [{"uncorrected_energy_over_this_in_hse06_ev": -0.4, "unpaired_electrons": 5, "carriers": "some trapped elsewhere in the film"}], "unpaired_electrons_tried_in_either_method": [1, 3, 5], "starts": {"HSE06": 2, "r²SCAN": 20}, "largest_force_ev_per_angstrom": 0.013, "relaxed_positions_of_atoms_that_moved_over_0.15_angstrom": {"Hf6": [3.99, 9.65, 4.4], "Hf7": [6.91, 8.07, 6.08], "Hf10": [10.34, 3.74, 2.43], "Hf13": [11.62, 5.11, 5.11], "Hf17": [0.08, 0.67, 0.54], "O20": [2.87, 6.52, 9.05], "O21": [10.48, 0.91, 10.28], "O23": [12.05, 10.4, 8.67], "O24": [5.54, 6.7, 8.53], "O25": [9.41, 9.76, 9.37], "O27": [1.31, 6.13, 4.97], "O28": [8.15, 8.02, 4.49], "O31": [10.55, 8.43, 5.53], "O32": [10.52, 5.53, 3.45], "O33": [5.78, 2.75, 10.72], "O36": [6.61, 6.49, 2.52], "O37": [0.6, 7.73, 9.63], "O38": [2.34, 0.89, 8.06], "O39": [6.15, 6.38, 5.53], "O42": [5.45, 8.9, 1.71], "O43": [1.64, 1.75, 5.62], "O45": [6.05, 0.65, 1.46], "O47": [11.38, 2.68, 0.58], "O49": [5.88, 9.18, 4.48], "O52": [12.0, 3.5, 3.63], "O56": [5.96, 9.19, 7.64], "O57": [8.29, 2.03, 1.41], "O58": [3.44, 10.65, 5.96], "O59": [5.15, 4.68, 3.66], "O62": [10.77, 9.72, 3.19], "O67": [5.78, 3.45, 7.98], "O68": [8.14, 7.51, 7.47], "O74": [3.34, 7.89, 5.13], "O75": [5.71, 4.44, 1.1], "O78": [10.21, 10.98, 0.94], "O80": [8.81, 3.57, 3.64], "O84": [6.64, 5.02, 10.35], "O88": [1.02, 8.8, 4.67], "Si95": [2.8, 1.11, 6.52], "Si96": [5.51, 4.24, 11.21], "Si98": [10.53, 10.87, 8.92], "Si101": [11.4, 9.47, 4.73], "Si107": [1.79, 7.59, 5.44], "Fe108": [9.92, 7.03, 4.39]}}]}